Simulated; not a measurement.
{"formula": "AgCuPO4", "space_group": "I-4", "property": "refractive index and optical absorption", "method": {"name": "r²SCAN by independent particles, moved to HSE06's gap, without excitons, local fields, phonons or spin–orbit coupling", "program": "dft", "known_error": "We have no test on magnets, and in our tests on 54 other crystals with direct gaps over 1.2 eV, it missed the refractive index measured below the gap by 3% on average."}, "notes": ["The onsets share the error of HSE06's gap. In our tests on nine magnetic oxides of copper, HSE06's gap was always wider than the measured one, by 1.4 eV on average.", "The remaining notes are on the crystal's structure and ground state.", "r²SCAN binds monovalent Cu in oxides too weakly against divalent Cu and the metal, by about 0.1 eV for each Cu atom in our test against measurement. So it makes Cu₂O unstable against CuO and Cu, though the real one is stable.", "r²SCAN can choose the wrong magnetic order, or give one to a crystal that really has none."], "caution": "Some of these results are doubtful; see the notes after them.", "structure": {"cell": {"a": 5.528, "c": 5.864}, "sites": [["Ag", "2a", 0, 0, 0], ["Cu", "2b", 0, 0, 0.5], ["P", "2c", 0, 0.5, 0.25], ["O", "8g", 0.1309, 0.3091, 0.3984]], "relaxed_in": "r²SCAN", "starting_structure": "a calculated one from the Alexandria database"}, "values": {"refractive_index_at_long_wavelengths": 2.02, "electronic_permittivity": 4.08, "refractive_index_at_589_nm": 2.27, "refractive_index_at_589_nm_by_polarisation": {"across c": 2.36, "along c": 2.06}, "birefringence_at_long_wavelengths": 0.168, "birefringence_at_589_nm": 0.297, "abbe_number": null, "onset_of_direct_absorption_at_1_per_μm_eV": 2.72, "onset_above_band_gap_eV": 0.03, "onset_of_direct_absorption_at_10_per_μm_eV": 2.79, "direct_absorption_at_589_nm_per_μm": 0, "efficiency_of_an_ideal_solar_cell_0.5_μm_thick_by_direct_absorption_percent": 8.2}, "ground_state": {"method": "r²SCAN", "program": "dft", "energy_above_hull_meV_per_atom": 31, "magnetic_order": "antiferromagnetic"}, "notes_on_the_results": {"notes": ["Every transition is moved up by 1.91 eV, which makes the least direct gap 2.72 eV, as in HSE06. The band gap in HSE06 is 2.69 eV, and without phonons nothing is absorbed between the two.", "The transition across r²SCAN's least direct gap is forbidden or nearly so: its Kane energy 2|p|²/m is under 0.01 eV. No transition at that point up to 3.0 eV higher has a mean Kane energy of 1 eV. But absorption is strong just above that gap, so the transition across the least direct gap doesn't describe the edge.", "The polarisations' onsets lie close together: their spread, from where one reaches 1 per μm to where all do, is 0.03 eV.", "Up to 10 eV, the mean ε₂, smoothed by 0.1 eV, has 5 peaks, of which the lowest in energy and the most prominent are 11 at 2.9 eV, 2.0 at 3.7 eV, 1.2 at 6.1 eV and 3.2 at 9.2 eV.", "The mean index rises by 0.4612 from 656 to 486 nm, for an Abbe number of 2.8, which doesn't count, since the crystal absorbs at or near those wavelengths.", "Sunlight (AM1.5G) offers 4.1 mA/cm² above the band gap of 2.69 eV, of which a film 500 nm thick on a mirror, with no reflection at its front, absorbs 3.7. With only the radiative loss of a perfect absorber with that gap, a film's efficiency would be 8.2%. That is as uncertain as the absorption near the edge.", "The shift exceeds the gap that it corrects, so the strength of the absorption near the edge is uncertain. Where that absorption is strong, the index is uncertain too, even at long wavelengths. In a magnet one shift for all transitions is crude, and those within an ion's own shell, which colour many such crystals, are missing. Local fields, which are strong in a molecule or a molecular ion, would lower the index most along its bonds, and can halve the birefringence.", "The remaining notes are on the crystal's structure and ground state.", "Another structure of this formula, a measured one (COD 4332531) in space group P2_1/c, lies 28 meV per atom below the crystal.", "Without a U, the gap in r²SCAN of a compound with moments on an open d shell can be several times too narrow."]}, "run_times": {"this_property": ["HSE06 single point with band energies (28 atoms, 3×3×3 k-mesh, bands at 6 k-points, spin-polarised): 1.9 min on 16 vCPUs (AMD EPYC).", "r²SCAN single point with independent-particle optics (28 atoms, 128 k-points, 214 bands, k·p interpolation between the k-points, spin-polarised): 1.7 min on 16 vCPUs (AMD EPYC).", "r²SCAN single point with independent-particle optics (28 atoms, 128 k-points, 1 k-point for the optics, 36 empty bands, spin-polarised): 51 s on 16 vCPUs (AMD EPYC).", "Together these used 72 vCPU-minutes."]}}